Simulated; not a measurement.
{"formula": "VCl3", "space_group": "R-3", "property": "relaxed structure and ground state", "method": {"name": "revPBE", "program": "dft", "in_general": "The crystal is relaxed with density functional theory in a plane-wave PAW code, using revPBE, a GGA functional, with spin. DFT starts from a learned potential's guess (PET-MAD or PET-OMat) where that lies near the starting structure, and from the starting structure too where the guess goes far. A few collinear magnetic orders are tried wherever a moment survives, and the relaxation keeps the starting symmetry unless such an order lowers it. All this is at 0 K, for perfectly ordered crystals, without zero-point energy, spin–orbit coupling, a Hubbard U or long-range dispersion forces.", "caveats": ["The ground state's runs didn't search the filling of the open d or f shell, so a state of lower energy, perhaps with a gap, may have been missed."]}, "caution": "Some of these results are doubtful; see the notes after them.", "structure": {"cell": {"a": 6.341, "c": 23.744}, "sites": [["V", "6c", 0, 0, 0.1667], ["Cl", "18f", 0, 0.3822, 0.4424]], "relaxed_in": "revPBE", "starting_structure": "a measured one from the Crystallography Open Database", "before_relaxation": {"space_group": "R-3", "cell": {"a": 6.012, "c": 17.34}, "sites": [["V", "6c", 0, 0, 0.1667], ["Cl", "18f", 0, 0.3333, 0.422]]}}, "values": {"volume_Å3_per_atom": 34.45, "density_g_per_cm3": 1.9, "formation_energy_eV_per_atom": -1.234, "band_gap_eV": 0.0, "magnetic_order": "ferromagnetic", "net_spin_moment_μB_per_formula_unit": 2.0, "largest_atomic_spin_moment_μB": 1.79}, "measured": ["Measured at an unlisted temperature: a = 6.012 Å and c = 17.340 Å (Klemm and Krose, Zeitschrift für anorganische und allgemeine Chemie 253, 218, 1947; COD 1536707). Cells that old were often given in kX units, and so may be 0.2% too short. The relaxed volume is 52.3% larger. In the measured cell, the relaxed fractional coordinates put the farthest atom 0.46 Å from its measured place."], "notes_on_the_results": {"notes": ["Relaxed VCl₃: space group R-3, 8 atoms in the primitive cell, 34.45 Å³ per atom, 1.90 g/cm³", "Neighbours: V has 6 Cl at 2.40 Å [VCl₆ octahedron, angles 81 to 99°]. Cl has 2 V at 2.40 Å (99° apart). The shortest V–V distance is 3.66 Å.", "The strongest bonds, judged by their lengths, form layers, and the shortest contact between those is Cl–Cl at 5.54 Å.", "DFT ends in this structure both from the starting structure and from a learned potential's guess.", "Formation energy: −1.234 eV per atom, from bcc V (space group Im-3m) and Cl₂ molecules.", "Magnetism: undecided, since the lowest states are too close to rank with confidence. One has opposed spins and no net moment, and the results here are for another, which is ferromagnetic, with a net moment of 2.00 μB per formula unit (μ₀M = 0.169 T). The moments within atomic spheres, whose radii are about 0.4 of each atom's shortest bond and so grow with it, are V 1.79, Cl −0.04 μB.", "This is the lowest state found from 15 collinear starts. On the structure relaxed from parallel spins, rougher runs with fewer k-points give the states these energies in meV per V, by the share of V–V pairs that are opposed: parallel, 0; none at 3.66 Å, none at 7.32 Å and all at 7.91 Å, 0.0; 1/3 at 3.66 Å, 2/3 at 7.32 Å and all at 7.91 Å, +36; 1/3 at 3.66 Å, all at 7.32 Å and none at 7.91 Å, +43; all at 3.66 Å, all at 7.32 Å and all at 7.91 Å, +172. With the full k-points, and relaxed only where that promised a gain, the best other state lies within 0.1 meV per V of it. The list leaves out further states, from +44 up.", "The V ions lie on a symmetry axis with their d level partly filled, and no run started from a Jahn–Teller distortion that alternates from ion to ion. So revPBE could have missed a gap that needs such a distortion, or an order of the orbitals or charges.", "Band gap (revPBE): none, or under 0.05 eV, as the valence and conduction bands touch or nearly do. The density of states at the Fermi level, averaged over about 0.1 eV, is 0.45 per eV per atom. Its spin polarisation is 100%, in favour of the majority spin. It is a half-metal: the minority spin has a gap of 3.81 eV, with the Fermi level 2.22 eV above the gap's lower edge."], "on_the_method": {"caveats": ["Its layers, chains or molecules are all but unbound in this functional, so its volume probably depends on where the relaxation stopped."]}}, "run_times": {"this_calculation": ["revPBE single point, 13 runs: from 5 s (8 atoms, 4×4×4 k-mesh, spin-polarised) to 13 s (16 atoms, 49 k-points, spin-polarised, light settings) on 4 vCPUs (Intel Xeon), summing to 1.8 min.", "revPBE single point, 6 runs (spin-polarised, light settings): from 4 s (16 atoms, 54 k-points) to 15 s (32 atoms, 32 k-points) on 16 vCPUs (AMD EPYC), summing to 39 s.", "revPBE relaxation, 8 runs (spin-polarised): from 9 s (8 atoms, 196 k-points, 2 steps) to 82 s (32 atoms, 3×3×3 k-mesh, 8 steps) on 16 vCPUs, summing to 3.4 min.", "revPBE relaxation (8 atoms, 98 k-points, spin-polarised, 13 steps): 25 s on 4 vCPUs (Intel Xeon).", "revPBE single point, 2 runs (spin-polarised, light settings): 27 s (8 atoms, 81 k-points) and 38 s (16 atoms, 49 k-points) on 4 vCPUs (Intel Xeon).", "revPBE single point with band energies, 2 runs (8 atoms, 8×8×8 k-mesh, spin-polarised): 7 s (bands at 14 k-points) and 12 s (bands at 149 k-points) on 16 vCPUs (AMD EPYC).", "Together these used 83 vCPU-minutes."]}}